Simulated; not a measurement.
{"step": "NH3* + O* → NH2* + OH*", "face": "Mo(111)", "about": "Part of a network of reactions for the thermal atomic layer deposition of Mo on itself. The slab was cut from the crystal at rev-vdW-DF2's lattice (a = 3.149 Å), and is 9.7 Å thick, with its lowest 50% of atoms held. In rev-vdW-DF2 its surface energy is 8% above that of the lowest face that was tried, (110). In rev-vdW-DF2's tests of this slab with Cl, CO and an adatom, a finer k-mesh than the energies' moved an energy of adsorption by up to 0.03 eV (1.5%), a wider cell (where the site was the same) by 0.010 eV (0.6%), and more held layers by 0.06 eV (3.7%), where the percentages are of those energies' mean size.", "method": "Plane-wave PAW DFT in our DFT code. rev-vdW-DF2 made the structures and vibrations, from starts that learned potentials proposed, and r²SCAN+rVV10, optB88-vdW and RPBE are single points on those structures. optB88-vdW is close kin to rev-vdW-DF2, so their agreement shows little, and RPBE has no dispersion, so it binds large fragments too weakly. A star marks what is adsorbed. Each fragment is alone in its cell on a clean face, where a film that grows is crowded and rough. Energies are electronic, with no zero-point energy unless they say so. The slab is Mo84, with its lowest 42 atoms held, in a cell of 1.20 nm² by 25 Å, with a dipole correction. Its k-mesh is 2×2 shifted for structures and 3×3 shifted for energies, which are extrapolated from a Gaussian smearing of 0.2 eV. Each energy had a search for lower electronic states. rev-vdW-DF2's also tested for a magnet, and the other methods have spin only where it found one. Wavenumbers are with the slab held still, so by the reduced mass the stretch of a bond to one of its atoms is too low, by up to about half where that atom is much the lighter. Reactants and products are each at their lowest found, and apart, from runs that aren't among those timed here. Atoms count as bonded within 1.22 times the sum of their covalent radii plus 0.1 Å, and hollows of different stacking aren't told apart.", "search": "The learned potential PET-MAD began 18 scans and 40 guesses with the bonds half made, and refined the lowest, which it also tried at 24 other places. Another learned potential climbed from 32 copies of the lowest tops. DFT tried 2 of the lowest paths, and a lower one may exist. Moves between sites and conformers are taken to be faster than the step. One calculator jumped between all these structures, which is the likely cause of any warning on its trajectory's energy.", "known_errors": ["Against 15 barriers of small molecules on Ru, Rh, Ir and NiAl, derived from measurements (three are those of functionals that match molecular beams, one of them RPBE), the mean absolute error was 0.41 eV (46% of the mean size) in rev-vdW-DF2, 0.50 (55%) in r²SCAN+rVV10, 0.35 (39%) in optB88-vdW and 0.16 (18%) in RPBE. On average rev-vdW-DF2 put the 7 from the gas 0.56 eV (77%) too low, the 5 splittings on the surface 0.29 eV (31%) too low and the 3 recombinations 0.28 eV (22%) too high. In rev-vdW-DF2, 29 differences between them of over 0.2 eV (0.87 on average) were 58% off, and 86% had the right sign. So rev-vdW-DF2 missed our pass mark (0.2 eV and 25%, with differences under 50% off and 85% right in sign). RPBE met it. Trends between faces are barely tested. No measured case had a halogen, a precursor or a large ligand, or was on Mo or a silicide.", "A random 162 steps were searched again on PET-MAD alone, about three times as hard and from another seed. In rev-vdW-DF2 its top was over 0.1 eV lower (about 14% of a typical barrier) in 24, and that much higher in 11. Only 10 of the lower ones were converged saddles that lead to the products, and those were at most 0.5 eV lower.", "As a test of the program alone, VASP made r²SCAN+rVV10 single points on the same structures for 1099 steps of smaller fragments without spin. Its barriers differed from our DFT code's by a mean 0.004 eV (0.6% of their mean size), and by at most 0.03."], "outcome": "The top is a saddle that was converged on DFT's forces, with a negative curvature along its mode. DFT relaxations from its two sides gave the structures before and after it. Those could stop at 0.05 eV/Å, so either may be a shelf and no true minimum.", "top_above_the_reactants_eV": {"rev-vdW-DF2": 0.3, "r²SCAN+rVV10": 0.3, "optB88-vdW": 0.27, "RPBE": 0.17, "range": "0.13 eV, 50% of their mean size (0.03 eV without RPBE)"}, "reaction_energy_eV": {"rev-vdW-DF2": -0.07, "r²SCAN+rVV10": -0.16, "optB88-vdW": -0.1, "RPBE": -0.15, "range": "0.09 eV, 75% of their mean size (0.09 eV without RPBE)", "signs": "agree"}, "rates": {"about": "By transition-state theory, at kT/h over the highest in free energy of the top and the two sides, with no tunnelling, diffusion or count of equivalent paths. Where two fragments meet, a constant is per site, and is to be multiplied by both coverages. The adsorbate's atoms vibrate harmonically on a rigid slab, with imaginary modes and those under 50 cm⁻¹ raised to that, which understates the entropy of what is loosely bound.", "°C": [200, 300, 400], "forward": {"rev-vdW-DF2_zero_point_change_to_the_top_eV": -0.14, "rev-vdW-DF2_prefactor_over_the_top_at_300_°C_per_s": "7.5e+11", "log10_rate_constant_per_s": {"rev-vdW-DF2": [10.2, 10.5, 10.7], "r²SCAN+rVV10": [10.2, 10.5, 10.7], "optB88-vdW": [10.5, 10.8, 10.9], "RPBE": [11.6, 11.6, 11.7], "range": [1.4, 1.1, 1.0], "range_without_RPBE": [0.3, 0.3, 0.2]}}, "backward": {"rev-vdW-DF2_zero_point_change_to_the_top_eV": -0.1, "rev-vdW-DF2_prefactor_over_the_top_at_300_°C_per_s": "3.1e+12", "log10_rate_constant_per_s": {"rev-vdW-DF2": [9.7, 10.2, 10.6], "r²SCAN+rVV10": [8.6, 9.3, 9.8], "optB88-vdW": [9.7, 10.2, 10.5], "RPBE": [10.2, 10.6, 10.9], "range": [1.6, 1.3, 1.1], "range_without_RPBE": [1.1, 0.9, 0.8]}}}, "in_rev-vdW-DF2": {"apart": {"NH3*": "N to 1 Mo", "O*": "O to 4 Mo", "NH2*": "N to 2 Mo", "OH*": "O to 2 Mo"}, "along_the_path": {"before": {"eV_against_the_top_on_the_structures_mesh": -0.35, "parting_N1–H3_Å": 1.05, "forming_H3–O5_Å": 1.8, "bonded": "N to 1 Mo; O to 2 Mo"}, "top": {"eV_against_the_top_on_the_structures_mesh": 0.0, "parting_N1–H3_Å": 1.42, "forming_H3–O5_Å": 1.13, "bonded": "N to 1 Mo; O to 2 Mo"}, "after": {"eV_against_the_top_on_the_structures_mesh": -0.07, "parting_N1–H3_Å": 2.01, "forming_H3–O5_Å": 1.0, "bonded": "N to 1 Mo; O to 2 Mo"}}, "at_the_top": {"bonds_to_the_slab_Å": {"N1–Mo(s)": [2.11], "O5–Mo(s)": [2.05, 2.08]}, "own_bonds_Å": {"N1–H2": 1.03, "N1–H4": 1.02, "H3–O5": 1.13}, "bader_charge_e": -1.08, "bader_charges_e": {"N1": -1.19, "H2": 0.35, "H3": 0.56, "H4": 0.35, "O5": -1.15}, "work_function_eV": {"clean": 4.27, "with_it": 4.04}, "d_band_centre_of_the_bonded_atoms_when_clean_eV": -0.13, "largest_move_of_a_slab_atom_Å": 0.15, "wavenumbers_cm-1": "621i 85 159 272 394 438 542 568 622 785 1270 1386 1476 3356 3447", "structure_Å": "N1 0.00 0.00 2.09; H2 -0.58 0.53 2.75; H3 -0.68 -1.21 1.77; H4 0.88 -0.22 2.56; O5 -1.29 -2.01 1.25; Mo(s) 0.18 0.77 0.14; Mo(s) -1.53 -1.19 -0.64; Mo(s) -0.72 -3.59 0.08"}}, "run_times": ["a search for a fragment's poses with the learned potential PET-MAD (88 atoms): 239 s on 16 vCPUs (Intel Xeon).", "a search for a step's saddles with the learned potential PET-MAD (89 atoms): 1,143 s on 16 vCPUs (AMD EPYC).", "rev-vdW-DF2 search for a saddle and its ends in our DFT code, with the learned potential PET-MAD choosing the steps (89 atoms): 829 s on 16 vCPUs (Intel Xeon).", "rev-vdW-DF2 relaxation of a slab in our DFT code (84 atoms): 71 s on 16 vCPUs (Intel Xeon).", "rev-vdW-DF2 single point on a slab in our DFT code, with a search for lower electronic states, 3 runs (84 to 89 atoms): 55 to 1,429 s each on 16 vCPUs (AMD EPYC, Intel Xeon).", "r²SCAN+rVV10 single point on a slab in our DFT code, with a search for lower electronic states, 2 runs (84 to 89 atoms): 183 to 352 s each on 16 vCPUs (AMD EPYC).", "optB88-vdW single point on a slab in our DFT code, with a search for lower electronic states, 2 runs (84 to 89 atoms): 64 to 81 s each on 16 vCPUs (AMD EPYC, Intel Xeon).", "RPBE single point on a slab in our DFT code, with a search for lower electronic states, 2 runs (84 to 89 atoms): 68 to 168 s each on 16 vCPUs (Intel Xeon).", "searches for saddles and their ends with a learned potential, and not DFT (89 atoms): 18 s on one shared H100.", "rev-vdW-DF2 force constants of an adsorbate by finite differences in our DFT code (89 atoms): 730 s on 16 vCPUs (AMD EPYC)."]}